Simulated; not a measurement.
{"formula": "Na2CuCl4", "space_group": "C2/m", "property": "effective masses", "method": {"name": "r²SCAN without spin–orbit coupling or phonons, as the bare bands' conductivity masses, averaged over each edge's carriers at 300 K", "program": "The DFT code and BoltzTraP2 26.3.1"}, "notes": ["A carrier's mass is the harmonic mean over directions.", "The distance to the next band is the least at one k-point, among the states within 0.1 eV of the edge.", "The moments are held in their order, which a real crystal may have lost at 300 K. Another order, even of nearly the same energy, can halve or double a heavy mass.", "Values are capped at 50 mₑ. A heavier mass is only rough, and the interpolation's noise can make it far too light.", "The remaining notes are on the crystal's structure and ground state.", "r²SCAN can choose the wrong magnetic order, or give one to a crystal that really has none."], "caution": "Some of these results are doubtful; see the notes after them.", "values": {"electron_mass_mₑ": 22, "electron_masses_by_direction_mₑ": {"along b": 12, "normal to the bc plane": 22, "along c": "over 50"}, "electron_density_of_states_mass_mₑ": 11, "effective_density_of_conduction_states_at_300_K_per_cm3": 9.2e+20, "distance_to_the_next_conduction_band_of_its_spin_eV": 3.8, "hole_mass_mₑ": 8.2, "hole_masses_by_direction_mₑ": {"along b": 6.5, "at 17° from [10−1]": 8.2, "at 20° from [101]": 11}, "hole_density_of_states_mass_mₑ": 6.3, "effective_density_of_valence_states_at_300_K_per_cm3": 3.9e+20, "distance_to_the_next_valence_band_of_its_spin_eV": 0.08}, "structure": {"cell": {"a": 7.971, "b": 10.732, "c": 3.891, "beta": 90.79}, "sites": [["Na", "4e", 0.25, 0.25, 0], ["Cu", "2c", 0, 0, 0.5], ["Cl", "4h", 0, 0.218, 0.5], ["Cl", "4i", 0.2206, 0, 0.8797]], "relaxed_in": "r²SCAN", "starting_structure": "a calculated one, made by putting other elements into a structure from the Materials Project or the Crystallography Open Database and relaxing it with the learned potential PET-OMat"}, "ground_state": {"method": "r²SCAN", "program": "dft", "energy_above_hull_meV_per_atom": 17, "magnetic_order": "antiferromagnetic"}, "notes_on_the_results": {"notes": ["Electrons: 12.2 mₑ along b, 21.9 normal to the bc plane and 130 along c, with a harmonic mean of 22.2. Their density-of-states mass, with all bands and valleys, is 11.0 mₑ. At the edge's own wavevector, the next band of its spin lies 5.38 eV higher. Among the states within 0.1 eV of the edge, that vertical distance falls to about 3.80 eV.", "The gap of these bands, 1.30 eV, is well under HSE06's, 3.01, but HSE06 can overstate the gaps of such compounds, so either may be the nearer.", "The magnetic cell is twice as large as the crystal's primitive cell. That folds the bands, so the next band can be the same one, brought from another wavevector.", "The remaining notes are on the crystal's structure and ground state.", "Without a U, the gap in r²SCAN of a compound with moments on an open d shell can be several times too narrow."], "on_the_method": {"known_error": "We have no test on magnets or on bands as narrow as its electrons' and holes', whose masses depend strongly on the functional, and whose real carriers often hop as small polarons."}}, "run_times": {"this_property": ["r²SCAN single point with band energies, 4 runs (14 atoms, 128 k-points, spin-polarised): from 16 s (bands at 55 k-points) to 61 s (bands at 320 k-points) on 16 vCPUs, summing to 2.1 min.", "BoltzTraP2, band interpolation and Boltzmann transport (14 atoms, 8 bands, 243 irreducible k-points): 5 s on 4 vCPUs (AMD EPYC).", "Together these used 34 vCPU-minutes."]}}